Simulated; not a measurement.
{"formula": "V5Cr6Al", "space_group": "Immm", "property": "Bader charges", "method": {"name": "r²SCAN, with Bader's analysis of the density", "program": "our DFT code", "known_error": "In our tests on over 100 crystals, our DFT code's and VASP's mean charges of an element differed by 0.01 e in the median, and by about 0.3 e at most, in perchlorates, where our DFT code's match a calculation with all the electrons."}, "notes": ["Sites are numbered by element in the order of the structure's list, and are given only where an element's atoms differ by 0.05 e or more.", "A Bader charge is not an oxidation state: in a salt it's usually smaller, and in an alloy it also counts how the atoms share the space.", "Our own script averages the atoms' charges, and gives any maximum of the density on a bond between two like atoms of a non-metal or metalloid to those atoms.", "Electrons between the atoms, as in an electride, count as an atom's unless the density has a maximum there.", "The remaining notes are on the crystal's structure and ground state.", "r²SCAN puts the magnetic metals Cr, Fe and Co too low in energy beside many of their compounds, so one that has been made can seem unstable, most of all where that element is among its competing phases.", "r²SCAN can give a metal moments that are too large, or that the real one lacks, and can choose the wrong order."], "structure": {"cell": {"a": 4.245, "b": 5.955, "c": 12.539}, "sites": [["V", "2a", 0, 0, 0], ["V", "4i", 0, 0, 0.3356], ["V", "4j", 0.5, 0, 0.1668], ["Cr", "4h", 0, 0.261, 0.5], ["Cr", "8l", 0, 0.2434, 0.1711], ["Al", "2d", 0.5, 0, 0.5]], "relaxed_in": "r²SCAN", "starting_structure": "a calculated one from the Alexandria database"}, "values": {"mean_charges_e": {"V": 0.44, "Cr": -0.42, "Al": 0.34}, "charges_of_unlike_sites_e": {"Cr1": -0.48, "Cr2": -0.4}, "mean_basin_volumes_Å3": {"V": 11.8, "Cr": 14.5, "Al": 12.3}}, "ground_state": {"method": "r²SCAN", "program": "our DFT code", "energy_above_hull_meV_per_atom": 76, "magnetic_order": "ferrimagnetic"}, "run_times": {"this_property": ["Our DFT code, r²SCAN single point with Bader charges (12 atoms, 560 k-points, spin-polarised): 41 s on 16 vCPUs (AMD EPYC)."]}}